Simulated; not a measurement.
{"formula": "Cs3Bi2NpSe6", "space_group": "C2/m", "property": "effective masses", "method": {"name": "r²SCAN+rVV10 without spin–orbit coupling or phonons, as the bare bands' conductivity masses, averaged over each edge's carriers at 300 K", "program": "The DFT code and BoltzTraP2 26.3.1"}, "notes": ["A carrier's mass is the harmonic mean over directions.", "The distance to the next band is the least at one k-point, among the states within 0.1 eV of the edge.", "The moments are held in their order, which a real crystal may have lost at 300 K. Another order, even of nearly the same energy, can halve or double a heavy mass.", "Values are capped at 50 mₑ. A heavier mass is only rough, and the interpolation's noise can make it far too light.", "In reality an actinide's 5f bands are much changed by spin–orbit coupling and by correlation, which are left out, so the figures for any edge that is made of them are only a rough guide.", "The remaining notes are on the crystal's structure and ground state.", "A partly filled 5f shell has several states in r²SCAN, and a calculation can end in one that is up to 0.1 eV per atom above the lowest, with another gap and another ranking of the magnetic orders.", "The ground state's moments on neptunium are the spins alone, without the orbital moments that spin–orbit coupling brings. The real moments on neptunium, and their order, may be quite different, or they may vanish.", "r²SCAN puts the filled 5f levels of neptunium too high and the empty ones too low, so the real gap may be much wider than r²SCAN's.", "The ground state's band edges weren't searched for again with spin–orbit coupling, so its gap with that may be too wide. The ground state's two gaps alone don't show whether spin–orbit coupling has inverted the bands.", "With spin–orbit coupling a gap in r²SCAN+rVV10 is usually too narrow, unless the bands are inverted, so it needn't be nearer the real one than the gap without.", "r²SCAN+rVV10 can choose the wrong magnetic order, or give one to a crystal that really has none."], "caution": "Some of these results are doubtful; see the notes after them.", "structure": {"cell": {"a": 7.484, "b": 12.963, "c": 8.703, "beta": 106.65}, "sites": [["Cs", "2a", 0, 0, 0], ["Cs", "4g", 0, 0.3329, 0], ["Bi", "4h", 0, 0.1666, 0.5], ["Np", "2d", 0, 0.5, 0.5], ["Se", "4i", 0.2314, 0, 0.6932], ["Se", "8j", 0.2309, 0.3335, 0.6932]], "relaxed_in": "r²SCAN+rVV10", "starting_structure": "a calculated one from the Alexandria database"}, "values": {"electron_mass_mₑ": 0.64, "electron_masses_by_direction_mₑ": {"at 5° from a": 0.42, "along b": 0.49, "at 5° from the normal to the ab plane": 4.6}, "electron_density_of_states_mass_mₑ": 0.89, "effective_density_of_conduction_states_at_300_K_per_cm3": 2.1e+19, "distance_to_the_next_conduction_band_of_its_spin_eV": 0.41, "hole_mass_mₑ": "over 50", "hole_masses_by_direction_mₑ": {"at 7° from [101]": "over 50", "along b": "over 50", "at 16° from [10−1]": "over 50"}, "hole_density_of_states_mass_mₑ": 13, "effective_density_of_valence_states_at_300_K_per_cm3": 1.2e+21, "distance_to_the_next_valence_band_of_its_spin_eV": 0.11}, "ground_state": {"method": "r²SCAN+rVV10", "program": "dft", "energy_above_hull_meV_per_atom": 0, "magnetic_order": "antiferromagnetic"}, "notes_on_the_results": {"notes": ["Spin–orbit coupling, which is left out, takes much of r²SCAN+rVV10's gap, so the real masses may be far from these, and even several times lighter.", "Holes: 59 mₑ at 7° from [101], 110 along b and 310 at 16° from [10−1], with a harmonic mean of 100. Their density-of-states mass, with all bands and valleys, is 12.9 mₑ. At the edge's own wavevector, the next band of its spin lies 0.14 eV lower. Among the states within 0.1 eV of the edge, that vertical distance falls to about 0.11 eV.", "The gap of these bands, 1.15 eV, is well under HSE06's, 2.06, so their edges may be other states than the real ones, or have other shapes.", "The magnetic cell is twice as large as the crystal's primitive cell. That folds the bands, so the next band can be the same one, brought from another wavevector."], "on_the_method": {"known_error": "We have no test on magnets or on bands as narrow as its holes', whose masses depend strongly on the functional, and whose real carriers often hop as small polarons."}}, "run_times": {"this_property": ["r²SCAN+rVV10 single point with band energies, 6 runs (24 atoms, 60 k-points, spin-polarised): from 5.0 min (bands at 24 k-points) to 16 min (bands at 320 k-points) on 16 vCPUs (Intel Xeon), summing to 63 min.", "BoltzTraP2, band interpolation and Boltzmann transport (24 atoms, 12 bands, 457 irreducible k-points): 10 s on 4 vCPUs (Intel Xeon).", "Together these used 17 vCPU-hours."]}}